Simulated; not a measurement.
{"formula": "BaHoCo4O7", "space_group": "Cmc2_1", "property": "phonon spectrum", "method": {"name": "harmonic phonons by finite displacements in r²SCAN+U", "program": "Our DFT code for the forces and phonopy 4.13 for the interpolation, with our own scripts for the force constants and sums", "known_error": "In our tests of r²SCAN, 11 of 136 crystals with a measured structure had an imaginary mode, and in 7 crystals whose lowest mode was at 20i to 73i cm⁻¹, VASP's lay within 9 cm⁻¹ of it."}, "notes": ["The force constants are from frozen waves at 6 distinct wavevectors, on a superlattice that is at least 12 Å across.", "The LO–TO splitting is from Born charges and ε∞ found by perturbation theory in our DFT code with PBEsol+U, on the crystal as relaxed in PBEsol+U, with a U of 3.32 eV on Co, so the longitudinal modes and the highest frequency are less sure than the rest.", "The optical frequencies at Γ are without the shift of the longitudinal modes.", "The zone's boundary is listed only where a wave doubles the cell.", "The dispersion's lines are in the reciprocal axes of the conventional cell, and run from Γ up to the wave that doubles the primitive cell. A point with * is interpolated, which is least sure for the lowest branches, and can make a real mode imaginary. At ζ = 0 the longitudinal modes have their shift for that direction.", "A negative frequency is an imaginary one.", "Wavevectors q are in the reciprocal axes of the conventional cell. After ≡ comes the shortest equivalent one.", "Our tests of these vibrations against measurement had no crystal with a partly filled 4f shell in the core.", "The remaining notes are on the crystal's structure and ground state.", "Ho is calculated as trivalent, with its 4f electrons held in the core, so their moment and levels are left out. Its PAW file is pslibrary's, regenerated with an added f projector that was set by agreement with VASP.", "In our tests on oxides, the gap in r²SCAN with a U missed measured ones by 0.5 eV on average, and was about as often too wide as too narrow.", "r²SCAN+U can choose the wrong magnetic order, or give one to a crystal that really has none.", "With a U, an order of the d orbitals can distort a crystal far more than it really does."], "caution": "Some of these results are doubtful; see the notes after them.", "values": {"has_imaginary_modes": true, "most_imaginary_frequency_cm-1": -48, "most_imaginary_at": "Γ", "highest_frequency_cm-1": 662, "optical_frequencies_at_gamma_cm-1": [-48, -19, 52, 52, 52, 54, 67, 72, 76, 82, 84, 92, 103, 103, 109, 111, 115, 116, 122, 132, 135, 136, 145, 152, 161, 169, 172, 172, 175, 187, 200, 201, 210, 213, 220, 223, 233, 250, 259, 260, 272, 275, 281, 292, 324, 412, 421, 423, 434, 437, 440, 446, 458, 460, 474, 480, 489, 490, 497, 499, 508, 513, 515, 518, 531, 554, 554, 560, 568, 595, 607, 609, 621, 638, 654], "highest_longitudinal_frequency_at_gamma_cm-1": 655, "frequencies_at_zone_boundary_cm-1": {"q = (1, 0, 0) ≡ (0, 1, 0)": [-36, -24, 48, 52, 58, 63, 76, 79, 82, 84, 87, 93, 98, 100, 105, 109, 110, 114, 121, 122, 130, 133, 136, 136, 158, 164, 165, 168, 170, 171, 175, 182, 187, 193, 205, 206, 209, 231, 234, 236, 240, 244, 248, 252, 265, 289, 311, 340, 413, 421, 429, 440, 445, 447, 449, 455, 472, 474, 480, 487, 497, 503, 507, 509, 521, 525, 526, 549, 549, 556, 569, 585, 585, 603, 620, 620, 659, 662], "q = (0, 0, 1/2)": [-31, -31, 36, 36, 37, 37, 62, 62, 65, 65, 83, 83, 86, 86, 98, 98, 108, 108, 110, 110, 124, 124, 128, 128, 134, 134, 139, 139, 159, 159, 186, 186, 204, 204, 213, 213, 216, 216, 228, 228, 256, 256, 272, 272, 278, 278, 314, 314, 416, 416, 432, 432, 442, 442, 457, 457, 476, 476, 494, 494, 497, 497, 508, 508, 515, 515, 529, 529, 560, 560, 562, 562, 603, 603, 621, 621, 652, 652], "q = (1, 0, 1/2) ≡ (0, 1, 1/2)": [-31, -31, 54, 54, 65, 65, 77, 77, 81, 81, 86, 86, 99, 99, 103, 103, 106, 106, 123, 123, 140, 140, 146, 146, 160, 160, 164, 164, 173, 173, 174, 174, 184, 184, 207, 207, 221, 221, 233, 233, 243, 243, 247, 247, 278, 278, 328, 328, 418, 418, 438, 438, 442, 442, 450, 450, 476, 476, 480, 480, 505, 505, 513, 513, 516, 516, 533, 533, 553, 553, 576, 576, 597, 597, 620, 620, 660, 660], "q = (1/2, 1/2, 0)": [15, 38, 47, 52, 59, 61, 71, 76, 84, 87, 92, 96, 101, 104, 107, 107, 113, 121, 124, 128, 131, 135, 137, 150, 151, 158, 165, 168, 171, 176, 186, 188, 192, 194, 199, 200, 209, 213, 224, 225, 239, 249, 258, 267, 272, 274, 309, 329, 424, 429, 431, 438, 441, 447, 459, 460, 467, 468, 485, 485, 490, 499, 500, 515, 518, 522, 538, 549, 560, 571, 580, 584, 591, 604, 620, 624, 646, 648], "q = (1/2, 1/2, 1/2)": [41, 41, 46, 46, 60, 60, 70, 70, 81, 81, 96, 96, 103, 103, 110, 110, 119, 119, 125, 125, 137, 137, 144, 144, 151, 151, 166, 166, 175, 175, 185, 185, 189, 189, 201, 201, 213, 213, 222, 222, 244, 244, 264, 264, 271, 271, 322, 322, 427, 427, 434, 434, 447, 447, 451, 451, 469, 469, 485, 485, 497, 497, 508, 508, 522, 522, 542, 542, 563, 563, 585, 585, 598, 598, 622, 622, 646, 646]}, "dispersion_cm-1": {"(ζ, 0, 0)": {"ζ = 0": [-37, -19, 0, 0, 0, 52, 52, 54, 57, 67, 72, 82, 84, 87, 92, 103, 103, 109, 111, 115, 116, 122, 133, 135, 136, 148, 152, 161, 169, 172, 175, 187, 187, 200, 201, 210, 220, 223, 233, 236, 250, 260, 264, 272, 275, 281, 292, 324, 421, 423, 434, 437, 440, 444, 458, 459, 460, 474, 480, 489, 490, 497, 499, 508, 515, 518, 531, 554, 554, 560, 568, 595, 598, 607, 609, 621, 638, 654], "ζ = 1/2*": [7, 44, 49, 56, 57, 64, 77, 82, 82, 87, 96, 97, 98, 103, 106, 109, 116, 118, 120, 124, 127, 135, 145, 149, 151, 152, 157, 167, 175, 176, 186, 193, 193, 194, 201, 203, 210, 211, 215, 222, 247, 251, 259, 262, 268, 274, 315, 324, 425, 431, 431, 437, 443, 448, 458, 459, 461, 467, 487, 491, 495, 496, 503, 508, 517, 523, 537, 547, 561, 572, 579, 583, 592, 606, 620, 624, 645, 648], "ζ = 1": [-36, -24, 48, 52, 58, 63, 76, 79, 82, 84, 87, 93, 98, 100, 105, 109, 110, 114, 121, 122, 130, 133, 136, 136, 158, 164, 165, 168, 170, 171, 175, 182, 187, 193, 205, 206, 209, 231, 234, 236, 240, 244, 248, 252, 265, 289, 311, 340, 413, 421, 429, 440, 445, 447, 449, 455, 472, 474, 480, 487, 497, 503, 507, 509, 521, 525, 526, 549, 549, 556, 569, 585, 585, 603, 620, 620, 659, 662]}, "(0, ζ, 0)": {"ζ = 0": [-48, -19, 0, 0, 0, 52, 52, 54, 54, 67, 72, 76, 82, 92, 96, 103, 103, 110, 111, 115, 116, 122, 132, 135, 137, 145, 156, 161, 172, 172, 172, 175, 188, 200, 202, 210, 213, 223, 233, 237, 250, 259, 260, 275, 281, 288, 292, 324, 412, 421, 423, 437, 440, 444, 446, 458, 473, 474, 480, 490, 494, 497, 508, 513, 514, 515, 518, 553, 554, 560, 568, 572, 595, 609, 616, 632, 638, 654], "ζ = 1/2*": [-39, -23, 36, 36, 51, 60, 61, 71, 72, 78, 82, 85, 89, 100, 101, 102, 107, 110, 110, 118, 123, 126, 129, 141, 142, 155, 159, 165, 167, 168, 182, 184, 190, 192, 206, 207, 213, 222, 229, 238, 245, 253, 254, 268, 270, 291, 302, 332, 413, 421, 425, 438, 443, 447, 450, 458, 466, 474, 481, 483, 492, 507, 510, 511, 517, 518, 522, 548, 551, 564, 566, 579, 588, 606, 619, 622, 652, 659], "ζ = 1": [-36, -24, 48, 52, 58, 63, 76, 79, 82, 84, 87, 93, 98, 100, 105, 109, 110, 114, 121, 122, 130, 133, 136, 136, 158, 164, 165, 168, 170, 171, 175, 182, 187, 193, 205, 206, 209, 231, 234, 236, 240, 244, 248, 252, 265, 289, 311, 340, 413, 421, 429, 440, 445, 447, 449, 455, 472, 474, 480, 487, 497, 503, 507, 509, 521, 525, 526, 549, 549, 556, 569, 585, 585, 603, 620, 620, 659, 662]}, "(0, 0, ζ)": {"ζ = 0": [-48, -19, 0, 0, 0, 52, 52, 53, 54, 67, 74, 76, 82, 84, 100, 103, 105, 109, 111, 115, 117, 122, 132, 135, 136, 145, 152, 161, 169, 172, 172, 175, 187, 201, 202, 213, 220, 222, 223, 243, 250, 259, 264, 272, 278, 281, 300, 324, 412, 421, 429, 434, 437, 446, 456, 460, 474, 480, 489, 490, 494, 499, 508, 513, 515, 516, 519, 531, 554, 554, 565, 568, 597, 607, 617, 621, 645, 654], "ζ = 1/4*": [-43, -22, 19, 20, 44, 50, 50, 56, 57, 66, 74, 79, 82, 85, 98, 104, 106, 109, 110, 116, 121, 125, 130, 132, 133, 141, 144, 150, 156, 168, 179, 182, 199, 203, 209, 212, 219, 220, 221, 239, 252, 258, 267, 272, 277, 280, 305, 321, 413, 420, 430, 434, 439, 445, 456, 459, 475, 479, 492, 492, 494, 501, 504, 514, 514, 515, 524, 530, 556, 557, 563, 567, 600, 606, 618, 622, 648, 654], "ζ = 1/2": [-31, -31, 36, 36, 37, 37, 62, 62, 65, 65, 83, 83, 86, 86, 98, 98, 108, 108, 110, 110, 124, 124, 128, 128, 134, 134, 139, 139, 159, 159, 186, 186, 204, 204, 213, 213, 216, 216, 228, 228, 256, 256, 272, 272, 278, 278, 314, 314, 416, 416, 432, 432, 442, 442, 457, 457, 476, 476, 494, 494, 497, 497, 508, 508, 515, 515, 529, 529, 560, 560, 562, 562, 603, 603, 621, 621, 652, 652]}}, "density_of_states": {"bin_width_cm-1": 40, "percent_of_modes": [2, 9, 13, 10, 9, 8, 7, 2, 1, 0, 5, 8, 9, 5, 5, 4, 3], "percent_imaginary": 0.8}, "mean_frequency_cm-1": null, "zero_point_energy_meV_per_atom": null, "vibrational_entropy_J_per_K_mol_atoms": null, "isochoric_heat_capacity_J_per_K_mol_atoms": null}, "structure": {"cell": {"a": 6.321, "b": 10.917, "c": 10.273}, "sites": [["Ba", "4a", 0, 0.1819, 0], ["Ho", "4a", 0, 0.1539, 0.3688], ["Co", "4a", 0, 0.3405, 0.6764], ["Co", "4a", 0, 0.4987, 0.4384], ["Co", "8b", 0.2454, 0.0977, 0.6914], ["O", "4a", 0, 0.0311, 0.7809], ["O", "4a", 0, 0.3348, 0.4848], ["O", "4a", 0, 0.4924, 0.2552], ["O", "8b", 0.2311, 0.4117, 0.0008], ["O", "8b", 0.2346, 0.2287, 0.2307]], "relaxed_in": "r²SCAN+U (U = 2.3 eV on Co)", "starting_structure": "a calculated one from the Materials Project"}, "ground_state": {"method": "r²SCAN+U", "program": "our DFT code", "energy_above_hull_meV_per_atom": 9, "magnetic_order_without_4f_moments": "antiferromagnetic"}, "notes_on_the_results": {"notes": ["There are imaginary modes at 4 of the 6 wavevectors that were calculated. The lowest calculated mode is 48i cm⁻¹ at Γ. It has 73% of its kinetic energy on O, 14% on Co and 13% on Ba. O moves furthest. So the crystal would distort at 0 K, unless zero-point motion prevents it. Heat can make such a structure stable, which harmonic phonons can't show.", "The sums over the modes don't count as values, since they need every mode to be real. With every imaginary mode, which is 0.8% of all, taken as a real one of the same size, the sums over the zone give a mean frequency of 294 cm⁻¹, a zero-point energy of 54.7 meV per atom, and at 298 K an entropy of 25.9 and a heat capacity of 20.4 J/(K·mol of atoms). The lowest gap in the spectrum runs from 340 to 412 cm⁻¹.", "The forces are those of its calculated antiferromagnetic order at 0 K.", "Its d or f orbitals are ordered, and how its modes split depends on which of their states the search found.", "The remaining notes are on the crystal's structure and ground state.", "The crystal's relaxation began in space group P6_3mc with 26 atoms in the primitive cell, and didn't keep that symmetry."]}, "run_times": {"this_property": ["Our DFT code, r²SCAN+U single point, 194 runs (spin-polarised): from 1.9 min (52 atoms, 64 k-points) to 31 min (104 atoms, 32 k-points) on 16 vCPUs, summing to 22 h.", "Our DFT code, PBEsol+U single point, 4 runs (52 atoms, spin-polarised): from 75 s (16 k-points) to 4.0 min (64 k-points) on 16 vCPUs (AMD EPYC), summing to 9.1 min.", "Our DFT code, PBEsol+U search for the lowest filling of the orbitals (52 atoms, 4 k-points, spin-polarised, light settings): 83 s on 16 vCPUs (AMD EPYC).", "Our DFT code, PBEsol+U relaxation (52 atoms, 45 k-points, spin-polarised, 7 steps): 8.5 min on 16 vCPUs (AMD EPYC).", "Our DFT code, PBEsol+U single point with band energies, 3 runs (52 atoms, 60 k-points, spin-polarised): from 3.3 min (bands at 17 k-points) to 7.9 min (bands at 68 k-points) on 16 vCPUs (AMD EPYC), summing to 15 min.", "Our DFT code, PBEsol+U DFPT permittivity and Born charges with their ground state (52 atoms, 60 k-points, 240-point k-mesh for the field's response in a reduced basis, spin-polarised): 27 min on 32 vCPUs (AMD EPYC).", "phonopy, phonon spectrum and thermal properties from given force constants (26 atoms): 6 s on 4 vCPUs (AMD EPYC).", "phonopy, phonon density of states from given force constants (26 atoms): 3 s on 4 vCPUs (AMD EPYC).", "phonopy, phonon dispersion from given force constants (26 atoms): 2 s on 4 vCPUs (AMD EPYC).", "Together these used 371 vCPU-hours."]}}